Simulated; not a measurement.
{"formula": "RbHg2Br4", "space_group": "P1", "property": "electric field gradients and quadrupole couplings", "method": {"name": "r²SCAN+rVV10", "program": "dft", "known_error": "These runs use's own PAW data, which differ from the ground state's."}, "notes": ["The gradients are for atoms at rest. Vzz is the tensor's principal value of largest size. A coupling is the size of eQVzz/h, for the isotope's tabulated quadrupole moment Q (Stone, IAEA, INDC(NDS)-0833, 2021). A site's number counts its element's sites in the structure's order.", "Spin–orbit coupling is left out, which can move the gradients at and beside Hg. In our tests it moved some heavy elements' by next to nothing, and Bi's in Bi₂Se₃ by over half.", "The remaining notes are on the crystal's structure and ground state.", "The gap of a halide in r²SCAN+rVV10 is typically 25 to 35% too narrow, by our tests."], "caution": "Some of these results are doubtful; see the notes after them.", "values": {"sites": {"Rb1": {"Vzz_1e21_V_per_m2": -2.74, "asymmetry": 0.89, "isotope": "87Rb", "quadrupole_coupling_size_MHz": 8.84, "highest_NQR_line_MHz": 4.97}, "Rb2": {"Vzz_1e21_V_per_m2": 2.5, "asymmetry": 0.61, "isotope": "87Rb", "quadrupole_coupling_size_MHz": 8.08, "highest_NQR_line_MHz": 4.29}, "Hg1": {"Vzz_1e21_V_per_m2": -20.4, "asymmetry": 0.23, "Vzz_axis": "towards a neighbouring Br", "isotope": "201Hg", "quadrupole_coupling_size_MHz": 191, "highest_NQR_line_MHz": 96.2}, "Hg2": {"Vzz_1e21_V_per_m2": -25.0, "asymmetry": 0.36, "Vzz_axis": "at 13° to its shortest bond (to Br)", "isotope": "201Hg", "quadrupole_coupling_size_MHz": 234, "highest_NQR_line_MHz": 120}, "Hg3": {"Vzz_1e21_V_per_m2": -33.7, "asymmetry": 0.58, "Vzz_axis": "towards a neighbouring Hg", "isotope": "201Hg", "quadrupole_coupling_size_MHz": 315, "highest_NQR_line_MHz": 166}, "Hg4": {"Vzz_1e21_V_per_m2": -45.9, "asymmetry": 0.18, "Vzz_axis": "at 12° to its shortest bond (to Hg)", "isotope": "201Hg", "quadrupole_coupling_size_MHz": 430, "highest_NQR_line_MHz": 216}, "Br1": {"Vzz_1e21_V_per_m2": 35.2, "asymmetry": 0.26, "isotope": "79Br", "quadrupole_coupling_size_MHz": 262, "highest_NQR_line_MHz": 133}, "Br2": {"Vzz_1e21_V_per_m2": 37.5, "asymmetry": 0.13, "isotope": "79Br", "quadrupole_coupling_size_MHz": 280, "highest_NQR_line_MHz": 140}, "Br3": {"Vzz_1e21_V_per_m2": 22.2, "asymmetry": 0.26, "isotope": "79Br", "quadrupole_coupling_size_MHz": 165, "highest_NQR_line_MHz": 83.7}, "Br4": {"Vzz_1e21_V_per_m2": 30.7, "asymmetry": 0.2, "isotope": "79Br", "quadrupole_coupling_size_MHz": 229, "highest_NQR_line_MHz": 115}, "Br5": {"Vzz_1e21_V_per_m2": 26.9, "asymmetry": 0.68, "isotope": "79Br", "quadrupole_coupling_size_MHz": 201, "highest_NQR_line_MHz": 108}, "Br6": {"Vzz_1e21_V_per_m2": 17.0, "asymmetry": 0.98, "isotope": "79Br", "quadrupole_coupling_size_MHz": 127, "highest_NQR_line_MHz": 72.8}, "Br7": {"Vzz_1e21_V_per_m2": -24.3, "asymmetry": 0.66, "isotope": "79Br", "quadrupole_coupling_size_MHz": 181, "highest_NQR_line_MHz": 97.0}, "Br8": {"Vzz_1e21_V_per_m2": 21.7, "asymmetry": 0.34, "isotope": "79Br", "quadrupole_coupling_size_MHz": 162, "highest_NQR_line_MHz": 82.5}}}, "structure": {"cell": {"a": 7.167, "b": 7.85, "c": 9.69, "alpha": 77.89, "beta": 71.13, "gamma": 71.04}, "sites": [["Rb", "1a", 0, 0, 0], ["Rb", "1a", 0.5883, 0.2663, 0.6202], ["Hg", "1a", 0.2306, -0.0964, 0.5282], ["Hg", "1a", 0.5694, 0.6926, 0.1394], ["Hg", "1a", 0.8595, 0.6953, 0.4267], ["Hg", "1a", 0.7701, 0.6063, 0.7094], ["Br", "1a", 0.1797, 0.6659, 0.7533], ["Br", "1a", 0.361, 0.533, 0.3623], ["Br", "1a", 0.5291, -0.0103, 0.3061], ["Br", "1a", 0.558, -0.0751, 0.9052], ["Br", "1a", 0.6336, 0.4134, 0.9531], ["Br", "1a", 0.9764, 0.0311, 0.3543], ["Br", "1a", 0.9653, 0.5706, 0.1686], ["Br", "1a", 1.1147, 0.2123, 0.659]], "relaxed_in": "r²SCAN+rVV10", "starting_structure": "a calculated one from the Alexandria database"}, "ground_state": {"method": "r²SCAN+rVV10", "program": "dft", "energy_above_hull_meV_per_atom": 65, "magnetic_order": "none"}, "notes_on_the_results": {"notes": ["We haven't compared a gradient at Hg1, Hg2, Hg3 and Hg4 with measurement, so the known error doesn't cover it.", "Where the asymmetry is near 1, Vzz's sign and axis say little.", "The remaining notes are on the crystal's structure and ground state.", "The crystal's relaxation moved far from the starting structure."]}, "run_times": {"this_property": ["r²SCAN+rVV10 single point with electric field gradients (14 atoms, 96 k-points): 55 s on 4 vCPUs (Intel Xeon)."]}}